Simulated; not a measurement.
{"formula": "CaGe(PO4)2", "space_group": "C2/m", "property": "refractive index and optical absorption", "method": {"name": "r²SCAN by independent particles, moved to HSE06's gap, without excitons, local fields, phonons or spin–orbit coupling", "program": "dft", "known_error": "In our tests on 54 crystals with direct gaps over 1.2 eV, it missed the refractive index measured below the gap by 3% on average, while Abbe numbers were about a quarter too high, and absorption near the edge was often only half the measured."}, "notes": ["The onsets share the error of HSE06's gap. In our tests on 19 crystals other than halides to which it gave over 6 eV, HSE06 missed the measured gap, mostly an edge of absorption, by 0.65 eV on average, and was usually too narrow.", "Coordinates of k are in the reciprocal axes of the conventional cell.", "The remaining notes are on the crystal's structure and ground state.", "A measured crystal that otherwise matches it is reported with a distortion to a lower symmetry, which the calculated one lacks.", "The gap in r²SCAN is typically 20 to 30% too narrow, by our tests."], "structure": {"cell": {"a": 7.742, "b": 5.112, "c": 6.992, "beta": 92.7}, "sites": [["Ca", "2a", 0, 0, 0], ["Ge", "2c", 0, 0, 0.5], ["P", "4i", 0.3635, 0, 0.7167], ["O", "4i", 0.2338, 0, 0.5452], ["O", "4i", 0.2937, 0, 0.913], ["O", "8j", 0.0208, 0.2514, 0.3021]], "relaxed_in": "r²SCAN", "starting_structure": "a calculated one from the Open Quantum Materials Database"}, "values": {"refractive_index_at_long_wavelengths": 1.67, "electronic_permittivity": 2.79, "refractive_index_at_589_nm": 1.68, "refractive_index_at_589_nm_by_polarisation": {"along b": 1.67, "at 17° from a": 1.67, "at 14° from c": 1.71}, "birefringence_at_long_wavelengths": 0.037, "birefringence_at_589_nm": 0.038, "abbe_number": 74, "onset_of_direct_absorption_at_1_per_μm_eV": 6.8, "onset_above_band_gap_eV": 0.53, "onset_of_direct_absorption_at_10_per_μm_eV": 7.54, "direct_absorption_at_589_nm_per_μm": 0, "efficiency_of_an_ideal_solar_cell_0.5_μm_thick_by_direct_absorption_percent": 0.0}, "ground_state": {"method": "r²SCAN", "program": "dft", "energy_above_hull_meV_per_atom": 0, "magnetic_order": "none"}, "notes_on_the_results": {"notes": ["Every transition is moved up by 1.21 eV, which makes the least direct gap 6.36 eV, as in HSE06. The band gap in HSE06 is 6.27 eV, and without phonons nothing is absorbed between the two.", "The transition across r²SCAN's least direct gap, at the zone-boundary point k = (1, 0, 0), is forbidden or nearly so: its Kane energy 2|p|²/m is under 0.01 eV. The first transition at that point whose mean Kane energy is 1 eV or more lies 0.60 eV higher.", "Direct absorption that is under 1 per μm, but can still matter in a thick piece, begins at the least direct gap of 6.36 eV.", "Some polarisation reaches 1 per μm at 6.59 eV, and at 7.33 eV all of them do, a spread of 0.74 eV. The first polarisation lies along b and the last at 33° from c, 90° apart."]}, "run_times": {"this_property": ["HSE06 single point with band energies (12 atoms, 48 k-points, bands at 2 k-points): 15 s on 16 vCPUs (AMD EPYC).", "r²SCAN single point with independent-particle optics, 2 runs (12 atoms, 128 k-points): 12 s (1 k-point for the optics, 27 empty bands) and 2.6 min (38 empty bands) on 4 vCPUs (AMD EPYC).", "Together these used 15 vCPU-minutes."]}}